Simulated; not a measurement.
{"formula": "K2BeSnCl6", "space_group": "R3", "property": "refractive index and optical absorption", "method": {"name": "r²SCAN+rVV10 by independent particles, moved to HSE06's gap, without excitons, local fields, phonons or spin–orbit coupling", "program": "dft", "known_error": "In our tests on 54 crystals with direct gaps over 1.2 eV, it missed the refractive index measured below the gap by 3% on average, while Abbe numbers were about a quarter too high, and absorption near the edge was often only half the measured."}, "notes": ["The onsets rest on HSE06's gap, which is too narrow in such halides, and leave out excitons, which lower a real edge and so take back part of that error. In our tests on five, that gap lay from 1.5 eV under the measured edge of absorption to 0.3 above it.", "Coordinates of k are in the reciprocal axes of the conventional cell.", "The remaining notes are on the crystal's structure and ground state.", "The gap of a halide in r²SCAN+rVV10 is typically 25 to 35% too narrow, by our tests."], "caution": "Some of these results are doubtful; see the notes after them.", "structure": {"cell": {"a": 7.195, "c": 20.635}, "sites": [["K", "3a", 0, 0, 0], ["K", "3a", 0, 0, 0.5001], ["Be", "3a", 0, 0, 0.2481], ["Sn", "3a", 0, 0, 0.8032], ["Cl", "9b", 0.0541, 0.6995, 0.4049], ["Cl", "9b", 0.065, 0.3999, 0.9131]], "relaxed_in": "r²SCAN+rVV10", "starting_structure": "a calculated one from the Alexandria database"}, "values": {"refractive_index_at_long_wavelengths": 1.67, "electronic_permittivity": 2.8, "refractive_index_at_589_nm": 1.71, "refractive_index_at_589_nm_by_polarisation": {"across c": 1.72, "along c": 1.67}, "birefringence_at_long_wavelengths": 0.047, "birefringence_at_589_nm": 0.052, "abbe_number": 28, "onset_of_direct_absorption_at_1_per_μm_eV": 5.1, "onset_above_band_gap_eV": 0.09, "onset_of_direct_absorption_at_10_per_μm_eV": 5.12, "direct_absorption_at_589_nm_per_μm": 0, "efficiency_of_an_ideal_solar_cell_0.5_μm_thick_by_direct_absorption_percent": 0.0}, "ground_state": {"method": "r²SCAN+rVV10", "program": "dft", "energy_above_hull_meV_per_atom": 84, "magnetic_order": "none"}, "notes_on_the_results": {"notes": ["Every transition is moved up by 0.59 eV, which makes the least direct gap 5.10 eV, as in HSE06. The band gap in HSE06 is 5.01 eV, and without phonons nothing is absorbed between the two.", "The transition across r²SCAN+rVV10's least direct gap, at the zone-boundary point k = (0.5, 0, 0.5), is allowed: its Kane energy 2|p|²/m is 1.52 eV, as a mean over polarisations (2.1 across c and 0.28 along c).", "Up to 12 eV, the mean ε₂, smoothed by 0.1 eV, has peaks of 4.3 at 5.5 eV, 3.0 at 7.3 eV, 3.4 at 8.4 eV and 3.6 at 10.9 eV.", "Spin–orbit coupling, which is left out, narrows the least direct gap by 0.06 eV, and may move the onsets by as much."]}, "run_times": {"this_property": ["HSE06 single point with band energies (10 atoms, 25 k-points, bands at 4 k-points): 30 s on 16 vCPUs (Intel Xeon).", "r²SCAN+rVV10 single point with independent-particle optics (10 atoms, 4×4×4 k-mesh, 93 bands, k·p interpolation between the k-points): 49 s on 4 vCPUs (Intel Xeon).", "r²SCAN+rVV10 single point with independent-particle optics (10 atoms, 4×4×4 k-mesh, 1 k-point for the optics, 30 empty bands): 64 s on 4 vCPUs (Intel Xeon).", "Together these used 16 vCPU-minutes."]}}